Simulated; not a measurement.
{"title": "Self-diffusion of Al in Al, by vacancies", "series": ["Guests in Al, on the host's site"], "method": "Plane-wave PAW DFT in our DFT code, in a neutral periodic cell of the ideal crystal, of fixed size, at 0 K, with no zero-point energy or spin–orbit coupling. The learned potential PET-MAD-S 1.6 proposed starting structures, and gives none of the values. r²SCAN relaxed them with quicker settings: a 2×2×2 k-mesh, a smearing of 0.2 eV, coarser grids, larger cores for a host's late metals, and plane waves that fade out around 390 eV. r²SCAN's energies are single points at those structures, on a 9×9×9 mesh (interpolated from a coarser one) with that cutoff at 390 eV and a search for lower electronic and magnetic states, and are extrapolated from a smearing of 0.1 eV to none. PBEsol, RPBE and optB86b-vdW gave single points on the coarse mesh, with spin only where r²SCAN has moments and with those structures stretched to each one's own lattice, and take r²SCAN's correction for the mesh.", "search": "The potential found 3 forms and tried 29 paths between them. r²SCAN then made 4 relaxations, screened the saddles that could matter by single points, and made 4 climbing-image elastic bands, from bent starts. No saddle's vibrations were calculated. The search allows one vacancy, within 5.1 Å of the guest, and at most one host atom on a wrong site, so it leaves out clusters of vacancies. This is diffusion through the perfect lattice, while in a real film grain boundaries are often much faster.", "definitions": "The guest is one marked atom of the host's. The migration barrier is the highest saddle of the lowest path found on which the guest can travel without end, over the defect's lowest form. The activation energy also has the cost of making the vacancy. A removed host atom joins the host. A relaxation volume is by how much the defect would swell a free crystal, and directions are on the conventional cell's three axes.", "known_errors": "Against measurements, the main method's activation energies were 7% off on average (0.23 eV, and at worst 32% too low, for Pt in Pt) for self-diffusion in 9 metals, and 6% off on average (0.22 eV, and at worst 17% too high, for Al in Zr) for 14 solutes in Ni, W, Ti and Zr. Differences between guests in one host were off by 0.28 eV, which is 74% of their mean size, and 10 of the 11 over 0.3 eV had the right sign. That misses our mark for the differences. The barrier wasn't checked apart from the other terms. In tests, a final mesh 1.6 times as dense moved 9 barriers by 0.01 eV on average (0.4% of their size, and 0.03 eV at most), and 21 vacancies' formation energies by 0.03 eV on average (1.4% of their size, and 0.13 eV at most). Cells of twice the size moved 14 barriers by 0.09 eV on average (3.0% of their size, and 0.39 eV at most), and 12 vacancies' formation energies by 0.07 eV on average (2.3% of their size, and 0.29 eV at most). VASP in our DFT code's place moved 7 barriers by 0.01 eV on average (0.3% of their size, and 0.02 eV at most), and 4 vacancies' formation energies by 0.01 eV on average (0.3% of their size, and 0.02 eV at most). The search can miss a lower path or form. Of 53 routes that a test searched again, twice as hard and with other potentials, 4 ended with a saddle or a resting form over 0.1 eV lower, and 2 with one that much higher, by up to 23% of the barrier. ", "host": {"name": "Al", "structure": "face-centred cubic", "space_group": "Fm-3m (225)", "r²SCAN lattice constants, Å": [3.995, 3.995, 3.995], "r²SCAN bulk modulus, GPa": 91, "supercell": "108 sites, at least 11.98 Å from their images"}, "values": {"migration barrier, eV": {"r²SCAN": 0.78, "PBEsol": 0.64, "RPBE": 0.61, "optB86b-vdW": 0.57}, "vacancy's formation energy, eV": {"r²SCAN": 0.73, "PBEsol": 0.69, "RPBE": 0.55, "optB86b-vdW": 0.52}, "activation energy with equilibrium vacancies, eV": {"r²SCAN": 1.51, "PBEsol": 1.33, "RPBE": 1.16, "optB86b-vdW": 1.09}, "directions": "That barrier is for travel in all three dimensions.", "agreement": "r²SCAN, PBEsol, RPBE and optB86b-vdW put the migration barrier from 0.57 to 0.78 eV, a spread of 27% of r²SCAN's value."}, "rates": {"about": "Each is log₁₀ of a rate in s⁻¹, as ν exp(−E/kT) with that functional's energy. ν is 4.3 THz, the frequency in a sine-shaped well of the limiting hop's r²SCAN height, length and mass. That leaves out the entropy and the number of equivalent hops, which can add two or more decades, and an error of 0.1 eV is 0.75 decades at 400 °C.", "one vacancy's passages over the highest saddle": {"100 °C": {"r²SCAN": 2.1, "PBEsol": 4.0, "RPBE": 4.4, "optB86b-vdW": 5.0}, "400 °C": {"r²SCAN": 6.8, "PBEsol": 7.9, "RPBE": 8.1, "optB86b-vdW": 8.4}, "800 °C": {"r²SCAN": 9.0, "PBEsol": 9.6, "RPBE": 9.8, "optB86b-vdW": 10.0}}, "one guest atom's, with equilibrium vacancies": {"100 °C": {"r²SCAN": -7.8, "PBEsol": -5.3, "RPBE": -3.0, "optB86b-vdW": -2.1}, "400 °C": {"r²SCAN": 1.3, "PBEsol": 2.7, "RPBE": 4.0, "optB86b-vdW": 4.5}, "800 °C": {"r²SCAN": 5.5, "PBEsol": 6.4, "RPBE": 7.2, "optB86b-vdW": 7.5}}}, "the lowest form, in r²SCAN": {"form": "The guest is on a site of Al, 0.0 Å from its centre. Empty site: Al (4.0 Å from the guest).", "guest's nearest atoms' distances, Å": {"Al": [2.82, 2.82, 2.82, 2.82, 2.82, 2.82, 2.82, 2.82, 2.83, 2.83, 2.83, 2.83]}, "guest's moment, μB": 0.0, "relaxation volume, Å³": -4.0, "atoms around the guest (x y z from it, Å)": "Al 0.00 -2.00 -2.00; Al 2.00 0.00 -2.00; Al -2.00 0.00 -2.00; Al 0.00 2.00 -2.00; Al 2.00 2.00 0.00; Al 2.00 -2.00 0.00; Al 0.00 -1.98 2.02; Al -2.00 2.00 0.00; Al -2.00 -2.00 0.00; Al 1.98 0.00 2.02; Al 0.00 1.98 2.02; Al -1.98 0.00 2.02"}, "the highest saddle, in r²SCAN": {"on a hop in which": "an atom of Al moves 2.77 Å", "that atom's nearest atoms' distances, Å": {"Al": [2.59, 2.59, 2.59, 2.59, 3.06, 3.06, 3.08, 3.08]}, "guest's nearest atoms' distances, Å": {"Al": [2.79, 2.79, 2.81, 2.82, 2.83, 2.83, 2.83, 2.83, 2.84, 2.84, 2.85]}, "guest's moment, μB": 0.0, "relaxation volume, Å³": -0.3, "atoms around the guest (x y z from it, Å)": "Al 1.97 -1.97 0.00; Al 0.05 1.96 1.99; Al 0.00 -1.98 1.99; Al 1.94 2.03 -0.14; Al -2.01 0.01 1.99; Al -2.01 0.00 -1.99; Al -0.03 -2.00 -2.01; Al 1.96 -0.01 -2.04; Al -2.01 2.00 0.01; Al -2.02 -2.00 0.00; Al -0.05 2.01 -2.03"}, "path": {"about": "Energies here are r²SCAN's with the quicker settings, over form A, which is the lowest with the final ones. These hops can be repeated without end, and each round advances the guest by 1.41 Å along [1 1 0] on average.", "forms": {"A": {"energy, eV": 0.0, "form": "The guest is on a site of Al, 0.0 Å from its centre. Empty site: Al (4.0 Å from the guest)."}, "B": {"energy, eV": 0.0, "form": "The guest is on a site of Al, 0.03 Å from its centre. Empty site: Al (2.8 Å from the guest)."}, "C": {"energy, eV": 0.0, "form": "The guest is on a site of Al, 0.0 Å from its centre. Empty site: Al (4.9 Å from the guest)."}}, "hops": [{"from": "B", "to": "C", "in which": "an atom of Al moves 2.77 Å", "top, eV": 0.81}, {"from": "C", "to": "B", "in which": "an atom of Al moves 2.77 Å", "top, eV": 0.81}, {"from": "B", "to": "B", "in which": "the guest moves 2.77 Å", "top, eV": 0.81}]}, "run_times": ["r²SCAN relaxation of the perfect supercell, in our DFT code (108 atoms): 19 s on 16 vCPUs (AMD EPYC).", "r²SCAN single points at the full cutoff, on the fine mesh with a search for lower electronic states, and on the coarse mesh, in our DFT code, 6 runs (107 to 108 atoms): 16 to 22 s each on one H100.", "single points in PBEsol, RPBE, optB86b-vdW, in our DFT code, 3 runs (107 to 108 atoms): 7 to 14 s each on one H100.", "relaxations of a reference crystal or molecule in each functional, in our DFT code, 2 runs (1 atoms): 5 to 22 s each on 8 vCPUs (AMD EPYC, Intel Xeon).", "a search for forms and paths with the learned potential PET-MAD-S 1.6, which only proposes structures (107 atoms): 392 s on 8 vCPUs (AMD EPYC).", "a stretch of the search for the lowest path, which is many r²SCAN relaxations and elastic bands, in our DFT code (107 atoms): 49 s on one H100.", "a search for single sites' forms with the learned potential PET-MAD-S 1.6, which only proposes structures (107 atoms): 176 s on 4 vCPUs (AMD EPYC).", "r²SCAN relaxations of one site, in our DFT code (107 atoms): 16 s on 8 vCPUs (AMD EPYC)."]}